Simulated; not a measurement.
{"formula": "CaNbSbO6", "space_group": "P-31c", "property": "electric field gradients and quadrupole couplings", "method": {"name": "r²SCAN", "program": "dft", "known_error": "In our tests on 74 crystals, 83 quadrupole couplings of various elements lay typically 10% from the measured ones, and within 25% four times in five, though small ones can be far off."}, "notes": ["The gradients are for atoms at rest. Vzz is the tensor's principal value of largest size. A coupling is the size of eQVzz/h, for the isotope's tabulated quadrupole moment Q (Stone, IAEA, INDC(NDS)-0833, 2021).", "Spin–orbit coupling is left out, which can move the gradients at and beside Sb. In our tests it moved some heavy elements' by next to nothing, and Bi's in Bi₂Se₃ by over half.", "The remaining notes are on the crystal's structure and ground state.", "In a wide-gap oxide of Ti, V, Nb, Ta, Mo or W, the gap in r²SCAN is typically 0 to 15% below the measured edge of absorption, by our tests."], "structure": {"cell": {"a": 5.291, "c": 9.946}, "sites": [["Ca", "2b", 0, 0, 0], ["Nb", "2c", "1/3", "2/3", 0.25], ["Sb", "2d", "2/3", "1/3", 0.25], ["O", "12i", 0.0016, 0.3717, 0.6413]], "relaxed_in": "r²SCAN", "starting_structure": "a calculated one from the Alexandria database"}, "values": {"sites": {"Ca": {"Vzz_1e21_V_per_m2": -0.041, "asymmetry": 0.0, "isotope": "43Ca", "quadrupole_coupling_size_MHz": 0.041, "highest_NQR_line_MHz": 0.009}, "Nb": {"Vzz_1e21_V_per_m2": 5.7, "asymmetry": 0.0, "isotope": "93Nb", "quadrupole_coupling_size_MHz": 44.1, "highest_NQR_line_MHz": 7.36}, "Sb": {"Vzz_1e21_V_per_m2": 2.0, "asymmetry": 0.0, "Vzz_axis": "along c", "isotope": "121Sb", "quadrupole_coupling_size_MHz": 26.3, "highest_NQR_line_MHz": 7.89}, "O": {"Vzz_1e21_V_per_m2": 6.06, "asymmetry": 0.38, "isotope": "17O", "quadrupole_coupling_size_MHz": 3.75, "highest_NQR_line_MHz": 1.09}}}, "ground_state": {"method": "r²SCAN", "program": "dft", "energy_above_hull_meV_per_atom": 68, "magnetic_order": "none"}, "notes_on_the_results": {"notes": ["By Löwdin's projections, Sb's p orbital along the axis of Vzz holds 0.57 electrons, and the two across it 0.59 each on average. These counts move charge from anions to cations, so they compare only between sites with like neighbours, and to about 0.03 electron. In our tests an imbalance of under 0.2 electron followed the gradient poorly."]}, "run_times": {"this_property": ["r²SCAN single point with electric field gradients (18 atoms, 196 k-points): 12 s on 4 vCPUs (AMD EPYC).", "r²SCAN single point (18 atoms, 196 k-points): 18 s on 4 vCPUs (AMD EPYC).", "Together these used 2.0 vCPU-minutes."]}}